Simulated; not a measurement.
{"formula": "RbCuMnCl5", "space_group": "C2/c", "property": "Bader charges", "method": {"name": "r²SCAN+U+rVV10 (U = 1.7 eV on Mn), with Bader's analysis of the density", "program": "our DFT code", "known_error": "In our tests on over 100 crystals, our DFT code's and VASP's mean charges of an element differed by 0.01 e in the median, and by about 0.3 e at most, in perchlorates, where our DFT code's match a calculation with all the electrons."}, "notes": ["Sites are numbered by element in the order of the structure's list, and are given only where an element's atoms differ by 0.05 e or more.", "A Bader charge is not an oxidation state: in a salt it's usually smaller, and in an alloy it also counts how the atoms share the space.", "Our own script averages the atoms' charges, and gives any maximum of the density on a bond between two like atoms of a non-metal or metalloid to those atoms.", "The remaining notes are on the crystal's structure and ground state.", "r²SCAN binds monovalent Cu in halides too weakly against divalent Cu and the metal, by 0.3 to 0.5 eV for each Cu atom in our tests against measurement. So it makes the real CuCl, CuBr and CuI unstable, and halides with less Cu too stable.", "r²SCAN+U+rVV10 can choose the wrong magnetic order, or give one to a crystal that really has none."], "caution": "The crystal's structure or ground state is in some doubt; see the notes after the results.", "values": {"mean_charges_e": {"Rb": 0.87, "Cu": 0.97, "Mn": 1.49, "Cl": -0.67}, "charges_of_unlike_sites_e": {"Cl1": -0.71, "Cl2": -0.66, "Cl3": -0.65}, "mean_basin_volumes_Å3": {"Rb": 26.5, "Cu": 13.8, "Mn": 11.1, "Cl": 30.3}}, "structure": {"cell": {"a": 7.916, "b": 11.921, "c": 9.158, "beta": 109.88}, "sites": [["Rb", "4e", 0, 0.3358, 0.25], ["Cu", "4e", 0, 0.6771, 0.25], ["Mn", "4a", 0, 0, 0], ["Cl", "4e", 0, 0.0671, 0.25], ["Cl", "8f", 0.0762, 0.2028, 0.5919], ["Cl", "8f", 0.1698, 0.4402, 0.9367]], "relaxed_in": "r²SCAN+U+rVV10 (U = 1.7 eV on Mn)", "starting_structure": "a calculated one from the Alexandria database"}, "ground_state": {"method": "r²SCAN+U+rVV10", "program": "our DFT code", "energy_above_hull_meV_per_atom": 60, "magnetic_order": "ferrimagnetic"}, "notes_on_the_results": {"notes": ["The remaining notes are on the crystal's structure and ground state.", "The crystal has moments on Cu, which has no U, and in our tests on such compounds so narrow a gap in r²SCAN+U+rVV10 was typically a seventh of HSE06's."]}, "run_times": {"this_property": ["Our DFT code, r²SCAN+U+rVV10 single point with Bader charges (16 atoms, 96 k-points, spin-polarised): 63 s on 16 vCPUs (Intel Xeon)."]}}